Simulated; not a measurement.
{"step": "Si2H6* + Cl* → SiH3SiH2* + HCl*", "covered_by": "Cl*, 6 in the cell, or 5.9 a nm²", "face": "Ru(0001)", "about": "Part of a network of reactions for the thermal atomic layer deposition of Ru on itself. The slab was cut from the crystal at rev-vdW-DF2's lattice (a = 2.711, c = 4.276 Å), and is 6.4 Å thick, with its lowest 50% of atoms held. In rev-vdW-DF2's tests of this slab with Cl, CO and an adatom, a finer k-mesh than the energies' moved an energy of adsorption by up to 0.01 eV (0.5%), a wider cell (where the site was the same) by 0.01 eV (0.6%), and more held layers by 0.07 eV (3.3%), where the percentages are of those energies' mean size.", "method": "Plane-wave PAW DFT in our DFT code. rev-vdW-DF2 made the structures and vibrations, from starts that learned potentials proposed, and r²SCAN+rVV10, optB88-vdW and RPBE are single points on those structures. optB88-vdW is close kin to rev-vdW-DF2, so their agreement shows little. RPBE has no dispersion, so it binds large fragments too weakly, to the slab and to each other. A star marks what is adsorbed. Energies are electronic, with no zero-point energy unless they say so. PET-MAD ran with D3 dispersion. The slab is Ru64, with its lowest 32 atoms held, in a cell of 1.02 nm² by 25 Å, with a dipole correction. Its k-mesh is 2×2 shifted for structures and 3×3 shifted for energies, which are extrapolated from a Gaussian smearing of 0.2 eV. Each energy had a search for lower electronic states. rev-vdW-DF2's also tested for a magnet, and the other methods have spin only where it found one. In a bond or a structure the slab's atoms are marked (s) and the layer's (l), and z is from the slab's highest atom under the layer alone. Atoms count as bonded within 1.22 times the sum of their covalent radii plus 0.1 Å, and hollows of different stacking aren't told apart. Wavenumbers are with the slab held still, so by the reduced mass the stretch of a bond to one of its atoms is too low, by up to about half where that atom is much the lighter. The layer is held still too, so the stretch of a heavy atom's bond to one of its light atoms can be several times too low. The layer's copies are spectators, and whatever the equation names is added to them. Every structure has that same count, which stay whole on the slab but are arranged anew, and its energy is taken against the layer alone, as its own search arranged it, which needn't be the lowest way. What is added can squeeze the spectators into the rest of a small cell, which can cost more than on a wide face at this coverage. Only a metal atom that is added, bare or in a complex, may bond to spectators, and not if one of its ligands is their like. Any other bond to one counts as another species, and so as another step. Whether such a layer would form, or last at a process's temperature, isn't tested here. Each reactant and product is at its lowest found, in a cell of its own with the whole layer. But Si2H6* was sought by landing the free molecule, so a lower form may lie behind a barrier. A path may pass through such a form, and the values still count from the given one.", "the_layer_alone_in_rev-vdW-DF2": {"copies_by_their_bonds": {"Cl to 3 Ru": 4, "Cl to 2 Ru": 2}}, "search": "The learned potential PET-MAD began 36 scans and 80 guesses with the bonds half made, tried tops in 48 further arrangements of the spectators, and refined the lowest. DFT tried 3 of its lowest paths, and a lower one may exist. Moves between sites, of the spectators too, are taken to be faster than the step.", "known_errors": ["Against 15 barriers of small molecules on Ru, Rh, Ir and NiAl, derived from measurements (three are those of functionals that match molecular beams, one of them RPBE), the mean absolute error was 0.41 eV (46% of the mean size) in rev-vdW-DF2, 0.50 (55%) in r²SCAN+rVV10, 0.35 (39%) in optB88-vdW and 0.16 (18%) in RPBE. On average rev-vdW-DF2 put the 7 from the gas 0.56 eV (77%) too low, the 5 splittings on the surface 0.29 eV (31%) too low and the 3 recombinations 0.28 eV (22%) too high. In rev-vdW-DF2, 29 differences between them of over 0.2 eV (0.87 on average) were 58% off, and 86% had the right sign. So rev-vdW-DF2 missed our pass mark (0.2 eV and 25%, with differences under 50% off and 85% right in sign). RPBE met it. Trends between faces are barely tested. No measured case had a halogen, a precursor or a large ligand, or was on Mo or a silicide.", "That check is of clean faces. Among spectators only two values were checked, water's binding among O on Ru and CO's barrier to burning among O on Rh (with 0.44 of a layer, against the measured 0.5), and the mean absolute error was 0.18 eV (20% of the mean size) in rev-vdW-DF2, 0.33 (37%) in r²SCAN+rVV10, 0.18 (21%) in optB88-vdW and 0.27 (30%) in RPBE. These are too few for a pass.", "A lower arrangement may exist. A fragment that is no step's reactant has seldom had such a start.", "Of 161 random states and tops on covered faces, a search twice as long from another seed found one lower by over 0.1 eV for 29 (18%), by 1.12 eV at most, and only a higher one for 25. It found one for 1 of the 2 that had none.", "In 14 random cases with no spin in the narrower cells, VASP's r²SCAN+rVV10 gave the saddles' heights over their two ends within 0.008 eV of this program's on average (1.0% of their mean size), and 0.04 eV at worst."], "outcome": "The top is a saddle that was converged on DFT's forces, with a negative curvature along its mode. DFT relaxations from its two sides gave the structures before and after it. Those could stop at 0.05 eV/Å, so either may be a shelf and no true minimum.", "top_above_the_reactants_eV": {"covered": {"rev-vdW-DF2": 1.82, "r²SCAN+rVV10": 1.96, "optB88-vdW": 1.83, "RPBE": 1.9, "range": "0.14 eV, 7% of their mean size (0.14 eV without RPBE)"}}, "top_above_the_products_eV": {"covered": {"rev-vdW-DF2": 1.4, "r²SCAN+rVV10": 1.56, "optB88-vdW": 1.33, "RPBE": 1.57, "range": "0.24 eV, 16% of their mean size (0.23 eV without RPBE)"}}, "rates": {"about": "By transition-state theory, at kT/h over the highest in free energy of the top and the two sides, with no tunnelling, diffusion or count of equivalent paths. Where two fragments meet, a constant is per site, and is to be multiplied by both coverages. The adsorbate's atoms vibrate harmonically on a rigid slab, with imaginary modes and those under 50 cm⁻¹ raised to that, which understates the entropy of what is loosely bound. They leave out the layer's own vibrations and the entropy of its arrangements.", "°C": [200, 300, 400], "forward": {"rev-vdW-DF2_zero_point_change_to_the_top_eV": 0.0, "rev-vdW-DF2_prefactor_over_the_top_at_300_°C_per_s": "7.7e+12", "log10_rate_constant_per_s": {"rev-vdW-DF2": [-6.6, -3.1, -0.7], "r²SCAN+rVV10": [-8.1, -4.4, -1.8], "optB88-vdW": [-6.6, -3.2, -0.8], "RPBE": [-7.4, -3.8, -1.3], "range": [1.5, 1.3, 1.1], "range_without_RPBE": [1.5, 1.3, 1.1]}}, "backward": {"rev-vdW-DF2_zero_point_change_to_the_top_eV": 0.04, "rev-vdW-DF2_prefactor_over_the_top_at_300_°C_per_s": "4.6e+12", "log10_rate_constant_per_s": {"rev-vdW-DF2": [-2.7, 0.0, 1.9], "r²SCAN+rVV10": [-4.4, -1.4, 0.7], "optB88-vdW": [-1.9, 0.6, 2.4], "RPBE": [-4.5, -1.5, 0.6], "range": [2.6, 2.1, 1.8], "range_without_RPBE": [2.5, 2.0, 1.7]}}}, "in_rev-vdW-DF2": {"apart": {"Si2H6*": "Si to 2 Ru; H to 1 Ru (×3); Si to 3 Ru", "Cl*": "Cl to 2 Ru", "HCl*": "Cl to 1 Ru", "SiH3SiH2*": "Si to 3 Ru (×2); H to 1 Ru (×3)"}, "along_the_path": {"before": {"eV_against_the_top_on_the_structures_mesh": -0.57, "parting_Si5–H7_Å": 1.67, "forming_H7–Cl9_Å": 2.5, "bonded": "Si to 2 Ru; H to 1 Ru (×3); Si to 3 Ru; Cl to 1 Ru"}, "top": {"eV_against_the_top_on_the_structures_mesh": 0.0, "parting_Si5–H7_Å": 2.73, "forming_H7–Cl9_Å": 1.32, "bonded": "Si to 2 Ru; H to 1 Ru (×2); Si to 3 Ru; Cl to 1 Ru"}, "after": {"eV_against_the_top_on_the_structures_mesh": -0.02, "parting_Si5–H7_Å": 3.04, "forming_H7–Cl9_Å": 1.33, "bonded": "Si to 2 Ru; H to 1 Ru (×2); Si to 3 Ru; Cl to 1 Ru"}}, "at_the_top": {"bonds_to_the_slab_Å": {"Si1–Ru(s)": [2.39, 2.58], "H3–Ru(s)": [1.75], "Si5–Ru(s)": [2.37, 2.38, 2.39], "H8–Ru(s)": [1.71], "Cl9–Ru(s)": [2.62]}, "own_bonds_Å": {"Si1–H2": 1.49, "Si1–H3": 1.66, "Si1–H4": 1.5, "Si1–Si5": 2.81, "Si5–H6": 1.5, "Si5–H8": 1.73, "H7–Cl9": 1.32}, "bader_charge_e": 0.64, "bader_charges_e": {"Si1": 1.91, "H2": -0.62, "H3": -0.45, "H4": -0.64, "Si5": 1.35, "H6": -0.6, "H7": 0.28, "H8": -0.37, "Cl9": -0.24}, "work_function_eV": {"the_layer_alone": 5.26, "with_it": 5.44}, "wavenumbers_cm-1": "139i 117 135 160 166 191 217 254 304 359 434 448 480 493 517 585 651 696 950 1061 1296 1494 1656 2106 2117 2158 2456", "to_the_nearest_spectators_Å": ["H3–Cl(l) 2.53", "Cl9–Cl(l) 3.02", "Cl9–Cl(l) 3.30"], "structure_Å": "Si1 0.00 0.00 2.14; H2 0.05 -1.14 3.10; H3 -1.62 0.03 1.74; H4 0.02 1.22 3.00; Si5 2.67 0.82 1.79; H6 2.67 0.85 3.29; H7 2.39 3.44 2.50; H8 4.11 -0.12 1.70; Cl9 1.45 4.36 2.61; Ru(s) -1.44 -0.01 0.00; Ru(s) 1.23 -0.03 0.09; Ru(s) 3.99 -0.04 -0.01; Ru(s) 2.60 2.33 -0.03; Ru(s) 1.28 4.63 0.01; Cl(l) -4.06 0.35 2.32; Cl(l) -0.31 6.80 2.32; Cl(l) -1.55 3.17 1.91"}}, "doubts": ["Some of these results are doubtful; see the notes after them."], "notes_on_the_results": {"doubts": ["On PET-MAD 21 of 56 starts of Si2H6* broke up, so it may split where it reaches the slab, as most of those starts put it in a ready hole in the layer. Its state is only the lowest that stayed whole.", "In rev-vdW-DF2 1 of 2 starts of SiH3SiH2* on the clean face didn't stay as they were. The lowest of those became SiH2SiH2* + H*, 0.40 eV below the given state, which may be short-lived.", "In rev-vdW-DF2 the minimum just after the top is shallow, and lies about 1.38 eV above the products' own states. The way on from there wasn't followed, so the barrier may be too low."]}, "run_times": ["a search for a fragment's layers with the learned potential PET-MAD (77 atoms): 969 s on 16 vCPUs (AMD EPYC).", "anneals by molecular dynamics, and relaxations with a learned potential, and not DFT (70 atoms): 92 s on one shared H100.", "relaxations with a learned potential, and not DFT (70 atoms): 1 s on one shared H100.", "rev-vdW-DF2 relaxation of a slab in our DFT code, 4 runs (70 atoms): 33 to 39 s each on 16 vCPUs (AMD EPYC).", "rev-vdW-DF2 single point on a slab in our DFT code, with a search for lower electronic states, 4 runs (70 to 79 atoms): 27 to 503 s each on 16 vCPUs (AMD EPYC, Intel Xeon).", "a search for a fragment's poses with the learned potential PET-MAD (72 atoms): 152 s on 16 vCPUs (AMD EPYC).", "a search for a fragment's poses among spectators with the learned potential PET-MAD (78 atoms): 370 s on 16 vCPUs (AMD EPYC).", "a search for a step's saddles with the learned potential PET-MAD (79 atoms): 5,629 s on 16 vCPUs (Intel Xeon).", "rev-vdW-DF2 search for a saddle and its ends in our DFT code, with the learned potential PET-MAD choosing the steps (79 atoms): 1,588 s on 16 vCPUs (AMD EPYC).", "r²SCAN+rVV10 single point on a slab in our DFT code, with a search for lower electronic states, 2 runs (70 to 79 atoms): 141 to 193 s each on 16 vCPUs (AMD EPYC).", "optB88-vdW single point on a slab in our DFT code, with a search for lower electronic states, 2 runs (70 to 79 atoms): 41 to 56 s each on 16 vCPUs (AMD EPYC).", "RPBE single point on a slab in our DFT code, with a search for lower electronic states, 2 runs (70 to 79 atoms): 33 to 38 s each on 16 vCPUs (AMD EPYC).", "rev-vdW-DF2 force constants of an adsorbate by finite differences in our DFT code, 2 runs (79 atoms): 291 to 364 s each on 16 vCPUs (AMD EPYC)."]}